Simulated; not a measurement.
{"formula": "AlSiO3", "space_group": "P-31m", "property": "relaxed structure and formation energy", "method": {"name": "r²SCAN", "program": "dft", "known_error": "On oxides and halides in our tests, it missed measured formation enthalpies by 0.07 eV per atom and volumes by 1% on average. Its competing phases and elements may have used any of our builds. Put on one zero, their energies agreed within 0.13 meV per atom in nine of ten, but about one magnetic run in fifty ended in another state."}, "notes": ["A learned potential took the relaxation's first steps, and DFT finished it. No distortion of lower symmetry was looked for, except any that an order of spins or orbitals brings, so the crystal may be unstable against one.", "The hull is built from a list of measured and predicted phases of these elements, in the same method. Most of those were relaxed by a learned potential and then loosely by DFT, which in a few left the potential's cell as it was.", "The formation energy is relative to fcc Al, diamond Si and O₂ molecules.", "Our list of phases has no other structure of this formula, so none was compared.", "The gap in r²SCAN is typically 20 to 30% too narrow, by our tests."], "values": {"formation_energy_eV_per_atom": -2.937, "energy_above_hull_meV_per_atom": 82, "cohesive_energy_eV_per_atom": 6.29, "band_gap_eV": 5.89, "gap_is_direct": false, "least_direct_gap_eV": 6.26, "density_g_per_cm3": 3.19, "volume_Å3_per_atom": 10.74, "magnetic_order": "none", "dimensions_of_bonding": 3, "is_polar": false, "nearest_neighbours_Å": {"Si–O": 1.66, "Al–O": 1.89}, "neighbours": {"Al": "6 O at 1.89 Å [AlO₆ octahedron]", "Si": "3 O at 1.66 Å and 1 Si at 2.32 Å [SiO₃, with angles of 108°]", "O": "1 Si at 1.66 Å and 2 Al at 1.89 Å"}, "shortest_distances_of_other_pairs_Å": {"Al–Al": 2.72, "Al–Si": 3.17}, "lowest_mixture_of_other_formulas": [{"formula": "Al2SiO5", "space_group": "P-1", "share_of_atoms": 0.8, "formation_energy_eV_per_atom": -3.207, "structure_is_from": "the Materials Project"}, {"formula": "SiO2", "space_group": "P3_221", "share_of_atoms": 0.15, "formation_energy_eV_per_atom": -3.021, "structure_is_from": "the Materials Project"}, {"formula": "Si", "share_of_atoms": 0.05}], "energy_above_that_mixture_meV_per_atom": 82}, "structure": {"cell": {"a": 4.712, "c": 5.587}, "sites": [["Al", "2c", "1/3", "2/3", 0], ["Si", "2e", 0, 0, 0.292], ["O", "6k", 0.33, 0, 0.1871]], "relaxed_in": "r²SCAN", "before_relaxation": {"source": "a calculated one from the Alexandria database", "space_group": "P-31m", "cell": {"a": 4.762, "c": 5.617}, "sites": [["Al", "2c", "1/3", "2/3", 0], ["Si", "2e", 0, 0, 0.2919], ["O", "6k", 0.3304, 0, 0.188]]}}, "notes_on_the_results": {"notes": ["Through its 6 O, Al shares edges with 3 Al, and corners with 6 Si. Through its 3 O, Si shares corners with 6 Al.", "No moments survive from a start with parallel spins.", "The band gap is indirect, from A to M. The least direct gap lies at a point near k = (0.66, −0.32, 0.3). Here k is in the reciprocal axes of the conventional cell."]}, "run_times": {"relaxation_and_ground_state": ["The learned potential PET-MAD, first guess at the structure, which DFT may not use (10 atoms): 13 s on 4 vCPUs (Intel Xeon).", "r²SCAN single point, 2 runs (10 atoms): 4 s (100 k-points, spin-polarised) and 4 s (448 k-points) on 4 vCPUs.", "r²SCAN relaxation (10 atoms, 100 k-points, 6 steps): 4 s on 16 vCPUs (AMD EPYC).", "r²SCAN single point with band energies, 2 runs (10 atoms, 100 k-points): 3 s (bands at 21 k-points) and 8 s (bands at 96 k-points) on 4 vCPUs (Intel Xeon 6975P-C).", "r²SCAN single point with band energies (10 atoms, 100 k-points, bands at 62 k-points): 5 s on 16 vCPUs (AMD EPYC).", "Together these used 4.5 vCPU-minutes."]}}